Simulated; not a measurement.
{"formula": "C10H18O4S2", "space_group": "P2_1/c", "property": "relaxed structure and formation energy", "method": {"name": "r²SCAN+rVV10", "program": "dft", "known_error": "On molecular and organic crystals with hydrogen in our tests, none with a Hubbard U, it put 14 formation energies 0.1 eV per atom below their measured enthalpies, and made volumes 5% too small, on average. Its competing phases and elements may have used any of our builds. Put on one zero, their energies agreed within 0.13 meV per atom in nine of ten, but about one magnetic run in fifty ended in another state."}, "notes": ["The hull is built from a list of measured and predicted phases of these elements, in the same method. Most of those were relaxed by a learned potential and then loosely by DFT, which in a few left the potential's cell as it was.", "The formation energy leaves out zero-point energy, which matters with so much hydrogen.", "The cohesive energy is relative to free atoms, and not to free molecules.", "An organic compound can lie far above the hull and still keep, since its bonds change only over high barriers.", "The groups are judged by their atoms' distances, and leave out bonds to metals.", "A label such as C1 counts that element's sites, in the structure's order.", "The formation energy is relative to graphite, H₂ molecules, O₂ molecules and orthorhombic S₈.", "Our list of phases has no other structure of this formula, so none was compared.", "In a crystal of molecules, the gap in r²SCAN+rVV10 was typically 35 to 45% narrower than by G₀W₀ in our tests."], "structure": {"cell": {"a": 5.618, "b": 10.542, "c": 11.891, "beta": 117.89}, "sites": [["C", "4e", 0.1029, 0.0293, 0.0305], ["C", "4e", 0.1411, 0.2509, 0.2187], ["C", "4e", 0.3288, 0.0403, 0.323], ["C", "4e", 0.3546, 0.7196, 0.1546], ["C", "4e", 0.3738, 0.1573, 0.26], ["H", "4e", 0.051, 0.7059, 0.3438], ["H", "4e", 0.1351, 0.2168, 0.8045], ["H", "4e", 0.1354, 0.5047, 0.7625], ["H", "4e", 0.1706, 0.1666, 0.6716], ["H", "4e", 0.1892, 0.6517, 0.1244], ["H", "4e", 0.3263, 0.072, 0.4098], ["H", "4e", 0.3153, 0.7008, 0.702], ["H", "4e", 0.3648, 0.7557, 0.0711], ["H", "4e", 0.4905, 0.5289, 0.849], ["O", "4e", 0.3947, 0.2212, 0.0477], ["O", "4e", 0.385, 0.5196, 0.3473], ["S", "4e", 0.3999, 0.11, 0.1195]], "relaxed_in": "r²SCAN+rVV10", "before_relaxation": {"source": "a measured one from the Crystallography Open Database", "space_group": "P2_1/c", "cell": {"a": 5.704, "b": 10.725, "c": 11.985, "beta": 118.15}, "sites": [["C", "4e", 0.1003, 0.0283, 0.0311], ["C", "4e", 0.1399, 0.2462, 0.2194], ["C", "4e", 0.3182, 0.0368, 0.3202], ["C", "4e", 0.3628, 0.7125, 0.1514], ["C", "4e", 0.3675, 0.1529, 0.2603], ["H", "4e", 0.02, 0.709, 0.334], ["H", "4e", 0.134, 0.229, 0.794], ["H", "4e", 0.147, 0.502, 0.763], ["H", "4e", 0.17, 0.18, 0.678], ["H", "4e", 0.219, 0.652, 0.126], ["H", "4e", 0.315, 0.06, 0.393], ["H", "4e", 0.322, 0.718, 0.693], ["H", "4e", 0.371, 0.74, 0.079], ["H", "4e", 0.462, 0.525, 0.845], ["O", "4e", 0.3911, 0.217, 0.0518], ["O", "4e", 0.3939, 0.5194, 0.3447], ["S", "4e", 0.3954, 0.1079, 0.122]]}}, "values": {"formation_energy_eV_per_atom": -0.247, "energy_above_hull_meV_per_atom": 224, "cohesive_energy_eV_per_atom": 4.27, "band_gap_eV": 4.81, "gap_is_direct": false, "least_direct_gap_eV": 4.86, "density_g_per_cm3": 1.42, "volume_Å3_per_atom": 9.15, "magnetic_order": "none", "covalent_groups_of_non_metals_per_formula_unit": {"C10H18O4S2": 1}, "dimensions_of_bonding": 0, "is_polar": false, "nearest_neighbours_Å": {"C–H": 1.09, "C–C": 1.21, "O–S": 1.44}, "neighbours": {"C1": "1 C at 1.21 Å and 1 S at 1.72 Å (C–C–S 179°)", "C2, C3 and C4": "3 H at 1.09 Å and 1 C at 1.52 to 1.53 Å", "C5": "3 C (2 at 1.52 and 1 at 1.53 Å) and 1 S at 1.81 Å", "H1, H2, H3, H4, H5, H6, H7, H8 and H9": "1 C at 1.09 Å", "O1 and O2": "1 S at 1.44 Å", "S": "2 O at 1.44 Å (119° apart) and 2 C at 1.72 and 1.81 Å"}, "lowest_mixture_of_other_formulas": [{"formula": "CH4", "space_group": "I-43m", "share_of_atoms": 0.368, "formation_energy_eV_per_atom": -0.258, "structure_is_from": "the Materials Project"}, {"formula": "H2O", "space_group": "R-3", "share_of_atoms": 0.353, "formation_energy_eV_per_atom": -1.067, "structure_is_from": "the Materials Project"}, {"formula": "C", "share_of_atoms": 0.221}, {"formula": "S", "share_of_atoms": 0.059}], "energy_above_that_mixture_meV_per_atom": 224}, "measured": ["Measured at 100 K: a = 5.704 Å, b = 10.725 Å, c = 11.985 Å and β = 118.15° (Werz et al., Acta Crystallographica C, 2007; COD 2015722). The relaxed volume is 3.7% smaller. In the measured cell, the relaxed fractional coordinates put every atom but H within 0.11 Å of its measured place, and every H within 0.23 Å. A measured place of H is often rough, above all where it was found with X-rays, which hardly see H and put it too near the atom that it is bonded to."], "notes_on_the_results": {"notes": ["DFT reaches this structure both by itself and after a learned potential has taken the relaxation's first steps. No distortion of lower symmetry was looked for, except any that an order of spins or orbitals brings, so the crystal may be unstable against one.", "The strongest bonds, judged by their lengths, form separate C₁₀H₁₈O₄S₂ groups, and the shortest contact between those is H–O at 2.38 Å. Between atoms other than H it is C–O at 3.21 Å.", "No moments survive from a start with parallel spins.", "The band gap is indirect, from the zone-boundary point k = (0.5, 0, 0) to Γ. The least direct gap lies at a point near k = (0.1, 0.05, 0.01). Here k is in the reciprocal axes of the conventional cell."]}, "run_times": {"relaxation_and_ground_state": ["The learned potential PET-MAD, first guess at the structure, which DFT may not use (68 atoms): 28 s on 4 vCPUs (AMD EPYC).", "r²SCAN+rVV10 single point, 2 runs (68 atoms, 16 k-points, spin-polarised): 13 to 14 s each on 16 vCPUs (AMD EPYC).", "r²SCAN+rVV10 relaxation, 4 runs (68 atoms): from 13 s (12 k-points, 6 steps) to 33 s (16 k-points, 12 steps) on 16 vCPUs (AMD EPYC), summing to 84 s.", "r²SCAN+rVV10 single point with band energies, 3 runs (68 atoms, 16 k-points): from 15 s (bands at 15 k-points) to 28 s (bands at 69 k-points) on 16 vCPUs (AMD EPYC), summing to 62 s.", "Together these used 48 vCPU-minutes."]}}